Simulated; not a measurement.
{"formula": "MnPtZn2", "space_group": "I4/mmm", "property": "magnetic ground state among collinear orders", "method": {"name": "r²SCAN", "program": "dft", "known_error": "On metals of V to Ni other than oxides and halides in our tests, it told rightly whether a magnet has a net moment or is an antiferromagnet in 82 of 96, made strong magnets' net moments 14% too large on average, and gave moments to 13 of 22 that have no magnetic order. Its competing phases and elements may have used any of our builds. Put on one zero, their energies agreed within 0.13 meV per atom in nine of ten, but about one magnetic run in fifty ended in another state."}, "notes": ["The moments are spins alone, and a site's is that within a sphere whose radius is about 0.4 of its atom's shortest bond.", "The values with spin–orbit coupling rest on a further run, with no atom moved and the spins started along c. All the others leave it out.", "Plain r²SCAN's moments in the antiferromagnetic metals that we tested were about right where the measured ones are large, but 1 to 2 μB too high where those are about 2 μB or less. Plain r²SCAN also gives moments, small or large, to many metals that have no magnetic order."], "caution": "Some of these results are doubtful; see the notes after them.", "values": {"magnetic_order": "antiferromagnetic", "kind_of_order_is_decided_in_this_method": true, "net_moment_μB_per_formula_unit": 0.0, "site_moments_μB": {"Mn": [3.97, -3.97]}, "with_spin_orbit": {"sizes_of_spin_moments_μB": {"Mn": 3.97}}, "without_it_on_the_same_k_points": {"sizes_of_spin_moments_μB": {"Mn": 3.97}}, "list_of_orders": [{"order": "the ground state's order (spins opposed in half of the Mn–Mn pairs at 3.90 Å, half at 4.62 Å and all at 7.41 Å)", "energy_meV_per_magnetic_atom": -85}, {"order": "parallel spins", "energy_meV_per_magnetic_atom": 0}, {"order": "spins opposed in half of the Mn–Mn pairs at 3.90 Å, 3/4 at 4.62 Å and none at 7.41 Å", "energy_meV_per_magnetic_atom": 11.0}, {"order": "spins opposed in none of the Mn–Mn pairs at 3.90 Å, all at 4.62 Å and none at 7.41 Å", "energy_meV_per_magnetic_atom": 55}, {"order": "spins opposed in all of the Mn–Mn pairs at 3.90 Å, half at 4.62 Å and all at 7.41 Å", "energy_meV_per_magnetic_atom": 94}]}, "structure": {"cell": {"a": 3.856, "c": 7.634}, "sites": [["Mn", "2a", 0, 0, 0], ["Pt", "2b", 0, 0, 0.5], ["Zn", "4d", 0, 0.5, 0.25]], "relaxed_in": "r²SCAN", "starting_structure": "a calculated one from the Open Quantum Materials Database"}, "ground_state": {"method": "r²SCAN", "program": "dft", "energy_above_hull_meV_per_atom": 0}, "notes_on_the_results": {"notes": ["By their coarse meshes of k-points, the list's energies can be several meV off.", "Spins are opposed in half of the Mn–Mn pairs at 3.86 Å and in half at 4.69 Å. The spins form alternating (101) layers, 3.4 Å apart.", "This is the lowest state found from six collinear starts. The list's distances and energies, per Mn, are from rougher runs with fewer k-points, on the structure relaxed from parallel spins. With the two compared states relaxed and with the full k-points, this state lies 95 meV per Mn below parallel spins. The list leaves out further states, from +111 up.", "In its magnetic order, a distortion strains the crystal by up to 1.8%, which is averaged out in the structure that is given."]}}